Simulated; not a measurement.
{"formula": "Co5Ir", "space_group": "C2/m", "property": "Mössbauer parameters", "of": {"nucleus": "193Ir"}, "method": {"name": "r²SCAN", "program": "dft", "known_error": "These runs use the DFT code's usual PAW data, as the ground state did."}, "notes": ["The hyperfine field rests on the calculated magnetic order, leaves out its orbital and dipolar parts, which can be as large, and isn't given as a value. It has hardly been tested at this nucleus, and may be several times off.", "Spin–orbit coupling is left out, which can move the gradients at and beside Ir. In our tests it moved some heavy elements' by next to nothing, and Bi's in Bi₂Se₃ by over half.", "The gradients are those of the magnetic state, whose order, uneven filling of the orbitals or slight distortion can give a site a gradient or an asymmetry that the structure's symmetry forbids.", "Where the asymmetry is near 1, the signs and Vzz's axis say little.", "The remaining notes are on the crystal's structure and ground state.", "The magnetic orders were compared without spin–orbit coupling, which is strong on Ir, and can change which is lowest.", "r²SCAN can give a metal moments that are too large, or that the real one lacks, and can choose the wrong order."], "values": {"sites": {"Ir": {"isomer_shift_mm_per_s": 0.41, "quadrupole_splitting_mm_per_s": 0.73, "Vzz_1e21_V_per_m2": 4.25, "asymmetry": 0.83, "Vzz_axis": "along c", "contact_hyperfine_field_T": null}}}, "structure": {"cell": {"a": 9.059, "b": 2.834, "c": 5.769, "beta": 108.41}, "sites": [["Co", "2a", 0, 0, 0], ["Co", "4i", 0.3236, 0, 0.6739], ["Co", "4i", 0.3316, 0, 0.1523], ["Ir", "2c", 0, 0, 0.5]], "relaxed_in": "r²SCAN", "starting_structure": "a calculated one from the Alexandria database"}, "ground_state": {"method": "r²SCAN", "program": "dft", "energy_above_hull_meV_per_atom": null, "magnetic_order": "ferromagnetic"}, "notes_on_the_results": {"notes": ["The parameters are for atoms at rest. Velocities are for the γ ray of 73 keV. The splitting has the sign of eQVzz, for the ground level's tabulated quadrupole moment Q of +751 mb (Stone, IAEA, INDC(NDS)-0833, 2021).", "At Ir the calculation gives a contact hyperfine field of −68.3 T, counted as positive along the crystal's net spin moment.", "By Löwdin's projections in the DFT code, Ir's d orbitals hold 8.13 electrons, and dxy + dx²−y² − (dxz + dyz)/2 − dz² is −0.02, with z along the axis of Vzz. These counts move charge from anions to cations, so they compare only between sites with like neighbours, and to about 0.03 electron. A positive imbalance makes Vzz more positive, but uneven p orbitals, which aren't counted, often outweigh it.", "The isomer shift is against Ir metal, from the density at the nucleus by a straight line that is fitted to the measured shifts of 7 sites. So few sites make the known error itself unsure, and five of them are complex ions, which we calculated in salts of our own choice.", "The remaining notes are on the crystal's structure and ground state.", "The crystal's relaxation began in space group Cm with 6 atoms in the primitive cell, and ended within 0.03 Å of the higher symmetry of space group C2/m.", "We don't give the energy above the hull, which is in doubt."]}, "run_times": {"this_property": ["r²SCAN single point with electric field gradients (6 atoms, 6,075 k-points, spin-polarised): 4.8 min on 16 vCPUs (Intel Xeon).", "r²SCAN single point with electric field gradients on a coarser k-mesh as a check (6 atoms, 2,940 k-points, spin-polarised): 1.8 min on 16 vCPUs (Intel Xeon).", "r²SCAN single point (6 atoms, 1,152 k-points, spin-polarised): 33 s on 16 vCPUs (AMD EPYC).", "Together these used 1.9 vCPU-hours."]}}